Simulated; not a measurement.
{"reaction": "CoCp(CO)(CNMe) → CoCp(CNMe) + CO", "what": "Loss of CO from carbonyl(cyclopentadienyl)(methyl isocyanide)cobalt as a neutral molecule, in the gas", "ligands": {"Cp": "cyclopentadienyl", "CO": "carbonyl", "CNMe": "methyl isocyanide"}, "about": "Each species is calculated as one uncharged molecule in vacuum, in its lowest form found, whatever its form in a real solid, liquid or vapour. Molecules are chosen to fill series, and some have never been made.", "series": ["Loss of CO from MCp(CO)(CNMe) as a neutral molecule, in the gas", "Loss of CO from CoCp(CO)Z (Z neutral) as a neutral molecule, in the gas"], "method": {"program": "The DFT code, in Gaussian basis sets, with all electrons and scalar relativity (X2C).", "structures": "Shapes, conformers and spins were searched with the learned potential OrbMol-v2. The lowest few of each spin were then relaxed in PBE0-D3(BJ), which also gave the harmonic vibrations. That used x2c-TZVPPall on C and H, and the energies' basis on other atoms.", "energies": "Single points on those structures, each with a search for lower electronic states, in x2c-TZVPPall (quadruple zeta from K on) with added diffuse functions, and with no counterpoise correction. Open shells are unrestricted, and so is a singlet where that lowers it. Each species has the spin that is lowest in ωB97M-V, which is the main method. ωB97M(2) is a double hybrid. Its second-order term can fail badly for a partly filled d shell, above all in the first row.", "CCSD(T)": "On restricted Hartree–Fock orbitals, in x2c-TZVPPall, plus MP2's change on going to x2c-QZVPPall with added diffuse functions. Hf to Hg instead have cc-pwCVTZ-PP and cc-pwCVQZ-PP, with core potentials. The valence is correlated, with any shells just under it, and the rest is frozen. It isn't extrapolated to a complete basis.", "thermal_terms": "An ideal gas at 1 bar, of rigid rotors with PBE0-D3(BJ)'s unscaled harmonic vibrations. The entropy of modes under about 100 cm⁻¹ is damped by Grimme's formula. Only one conformer counts, so entropies and free energies of floppy molecules are rough. All the methods share these terms, and the spin–orbit shift.", "charges_and_bond_orders": "Intrinsic charges and spin populations come from the DFT code's own form of intrinsic atomic orbitals, and bond orders are Wiberg–Mayer indices in similar orbitals.", "spin_orbit_coupling": "Only degenerate radicals' first-order lowering is counted, from their PBE0 orbitals, or for a free atom from the DFT code's built-in PBE atom."}, "check_against_measurements": "On 25 measured binding enthalpies of neutral ligands (mostly CO on transition metals, and amines and ethers on group 13), ωB97M-V is off by a mean of 13 kJ/mol (12%), and misses the marks that were set beforehand. Its changes between like molecules are 52% off, and 23 of the 27 clear ones have the right sign. The other methods' mean errors are PBE0-D3(BJ) 14% (a miss), r²SCAN-D4 17% (a miss), ωB97M(2) 27% (a miss), CCSD(T) 9.9% on 18. CCSD(T)'s leaves out 2 cases with a free Cu atom or opposed spins, withheld by a rule made after this check showed that such values can be far off.", "check_of_the_search": "Of 139 random reactions that were searched again, with 2.5 times the effort and other random starts, 0 of 263 species and 2 of 32 saddles came out over 4 kJ/mol lower. The largest fall in a barrier was 41 kJ/mol (13%). The reaction enthalpies moved by a mean of 0.1 kJ/mol (0.04%). That leaves out 1 whose repeat hadn't ended.", "doubts": ["Some of these results are doubtful; see the notes after them."], "products_less_reactants": {"enthalpy_at_298_K_kJ_per_mol": {"ωB97M-V": 105.8, "PBE0-D3(BJ)": 131.7, "r²SCAN-D4": 190.4, "ωB97M(2)": 297.4, "CCSD(T)": 176.0}, "agreement": "The 5 values agree on its sign. They span 192 kJ/mol, or 181% of ωB97M-V's.", "its_parts_kJ_per_mol": {"ωB97M-V electronic energy": 115.8, "spin–orbit shift": 0.0, "PBE0-D3(BJ) zero-point energy": -14.1, "heating to 298 K": 4.1}, "PBE0-D3(BJ)_entropy_at_298_K_J_per_mol_K": 159, "ωB97M-V_Gibbs_energy_at_1_bar_kJ_per_mol": {"298 K": 58, "500 K": 25, "700 K": -8}, "D3(BJ)_dispersion's_part_of_PBE0's_value_kJ_per_mol": 9.1}, "the_broken_bond_in_PBE0-D3(BJ)": {"ligand": "CO", "distances_Å": {"Co–C": 1.712}, "bond_order": 1.03, "relaxed_force_constant_N_per_m": 367, "ligand's_intrinsic_charge_e": -0.18, "ligand's_Bader_charge_e": -0.24, "electronic_energy_to_part_the_unrelaxed_fragments_kJ_per_mol": 165, "their_relaxation_afterwards_kJ_per_mol": {"the rest": -20, "the ligand": -3}}, "ceilings_on_the_rate": {"method": "A rough ceiling, as no path was searched: the equilibrium constant, times the rate at which the two products would rejoin if every collision of hard spheres 5 Å across did so, and at most kT/h. A barrier to rejoining, a change of spin or the need to line up makes the real rate lower, perhaps by powers of ten. It's the forward rate alone, in the high-pressure limit, so a small molecule at a reactor's pressure can be far slower, and a surface far faster. The rates aren't checked against measurements, and an error of 10 kJ/mol changes one 8-fold at 300 °C. The methods share their entropies, whose error can be tenfold too, and isn't in the spread.", "200 °C": {"log10_of_the_rate_per_s": {"ωB97M-V": 6.6, "PBE0-D3(BJ)": 3.8, "r²SCAN-D4": -2.7, "ωB97M(2)": -14.5, "CCSD(T)": -1.1}, "spread_across_methods_in_powers_of_ten": 21.1, "in_ωB97M-V": {"set_by": "the products' parting", "ΔH_kJ_per_mol": 106, "log10_of_the_prefactor_of_exp(−ΔH/RT)_per_s": 18.3}}, "300 °C": {"log10_of_the_rate_per_s": {"ωB97M-V": 8.7, "PBE0-D3(BJ)": 6.3, "r²SCAN-D4": 1.0, "ωB97M(2)": -8.8, "CCSD(T)": 2.3}, "spread_across_methods_in_powers_of_ten": 17.5, "in_ωB97M-V": {"set_by": "the products' parting", "ΔH_kJ_per_mol": 105, "log10_of_the_prefactor_of_exp(−ΔH/RT)_per_s": 18.2}}, "400 °C": {"log10_of_the_rate_per_s": {"ωB97M-V": 10.1, "PBE0-D3(BJ)": 8.1, "r²SCAN-D4": 3.5, "ωB97M(2)": -4.8, "CCSD(T)": 4.7}, "spread_across_methods_in_powers_of_ten": 14.9, "in_ωB97M-V": {"set_by": "the products' parting", "ΔH_kJ_per_mol": 104, "log10_of_the_prefactor_of_exp(−ΔH/RT)_per_s": 18.2}}}, "species": [{"species": "CoCp(CO)(CNMe)", "name": "carbonyl(cyclopentadienyl)(methyl isocyanide)cobalt", "formula": "C8H8CoNO", "spin": "singlet", "spins_tried": ["singlet", "triplet"], "starts_relaxed": {"by the learned potential": 66, "by DFT, until clearly higher": 3}, "in_PBE0-D3(BJ)": {"bonds_to_the_centre": [{"ligand": "Cp", "count": 1, "binds": "by 5 of its 5 possible donor atoms", "distances_Å": {"Co–C": [2.055, 2.067, 2.09, 2.096, 2.1]}, "sum_of_those_bonds'_orders": 1.04, "ligand's_intrinsic_charge_e": -0.47}, {"ligand": "CO", "count": 1, "distances_Å": {"Co–C": 1.712}, "bond_order": 1.03, "relaxed_force_constant_N_per_m": 367, "ligand's_intrinsic_charge_e": -0.18}, {"ligand": "CNMe", "count": 1, "distances_Å": {"Co–C": 1.763}, "bond_order": 0.83, "relaxed_force_constant_N_per_m": 307, "ligand's_intrinsic_charge_e": 0.0}], "angles_degrees": {"C–Co–C": [91], "C–Co–Cp": [133, 136]}, "centre's_charge_e": {"intrinsic": 0.64, "Bader": 0.6}, "dipole_moment_D": 3.94, "highest_filled_level_eV": -5.22, "orbital_gap_eV": 4.86, "zero_point_energy_kJ_per_mol": 370.8, "entropy_at_298_K_J_per_mol_K": 460, "strongest_harmonic_infrared_bands_[cm⁻¹,km/mol]": [[820, 58], [1451, 63], [2075, 1028], [2263, 1262], [3048, 59]], "atoms_Å": "Co 0.000 0.000 0.000; C 0.545 -2.011 0.173; C 0.981 -1.311 1.309; C -0.171 -0.727 1.927; C -1.322 -1.106 1.199; C -0.875 -1.858 0.085; H 1.166 -2.542 -0.531; H 2.000 -1.207 1.646; H -0.159 -0.110 2.812; H -2.341 -0.834 1.423; H -1.501 -2.269 -0.692; C -0.259 0.415 -1.640; O -0.431 0.701 -2.738; C 0.547 1.635 0.367; N 0.906 2.718 0.615; C 1.350 4.020 0.895; H 1.212 4.655 0.019; H 2.409 4.012 1.158; H 0.784 4.443 1.727"}}, {"species": "CoCp(CNMe)", "name": "(cyclopentadienyl)(methyl isocyanide)cobalt", "formula": "C7H8CoN", "spin": "triplet", "⟨S²⟩_in_ωB97M-V": 2.025, "spins_tried": ["singlet", "triplet"], "electronic_energies_of_other_low_spins_over_this_one_kJ_per_mol": {"broken-symmetry singlet (a mixture of spins, with ⟨S²⟩ = 1.00 in ωB97M-V)": {"ωB97M-V": 55.7, "PBE0-D3(BJ)": 52.6, "r²SCAN-D4": 49.2, "ωB97M(2)": 31.1}}, "starts_relaxed": {"by the learned potential": 54, "by DFT, until clearly higher": 3}, "in_PBE0-D3(BJ)": {"bonds_to_the_centre": [{"ligand": "Cp", "count": 1, "binds": "by 5 of its 5 possible donor atoms", "distances_Å": {"Co–C": [2.102, 2.147, 2.148, 2.222, 2.222]}, "sum_of_those_bonds'_orders": 0.84, "ligand's_intrinsic_charge_e": -0.73}, {"ligand": "CNMe", "count": 1, "distances_Å": {"Co–C": 1.81}, "bond_order": 0.84, "relaxed_force_constant_N_per_m": 258, "ligand's_intrinsic_charge_e": -0.06}], "angles_degrees": {"C–Co–Cp": [141]}, "centre's_charge_e": {"intrinsic": 0.79, "Bader": 0.66}, "centre's_intrinsic_spin_population": 1.93, "dipole_moment_D": 4.62, "highest_filled_level_eV": -5.09, "orbital_gap_eV": 4.21, "zero_point_energy_kJ_per_mol": 343.4, "entropy_at_298_K_J_per_mol_K": 422, "strongest_harmonic_infrared_bands_[cm⁻¹,km/mol]": [[788, 59], [801, 45], [1449, 66], [2242, 1415], [3048, 58]], "atoms_Å": "Co 0.000 0.000 0.000; C 1.346 -0.066 1.672; C 1.041 1.298 1.473; C 1.468 1.659 0.169; C 2.037 0.518 -0.438; C 1.966 -0.561 0.489; H 1.155 -0.633 2.571; H 0.557 1.948 2.185; H 1.367 2.633 -0.285; H 2.465 0.475 -1.428; H 2.368 -1.552 0.346; C -1.668 0.591 -0.378; N -2.729 1.029 -0.603; C -3.984 1.607 -0.844; H -4.513 1.768 0.098; H -3.866 2.567 -1.349; H -4.585 0.951 -1.475"}}, {"species": "CO", "name": "carbon monoxide", "formula": "CO", "smiles": "[C-]#[O+]", "spin": "singlet"}], "notes_on_the_results": {"doubts": ["ωB97M-V's reaction energy is 70 kJ/mol below CCSD(T)'s 186 (both electronic), so the main value is unsure.", "The reaction energy by ωB97M(2) lies 107 kJ/mol outside the range of ωB97M-V, PBE0-D3(BJ) and r²SCAN-D4. Either side may be wrong, as where one determinant describes a species badly.", "CCSD(T) is unsure for CoCp(CO)(CNMe), whose T1 diagnostic is 0.041."]}, "run_times": ["search over shapes, conformers and spins, with the learned potential OrbMol-v2, 3 runs (2 to 19 atoms): 11 to 217 s each on 4 vCPUs (AMD EPYC, Intel Xeon).", "PBE0-D3(BJ) relaxations and vibrations, in the DFT code, 2 runs (17 to 19 atoms): 1,055 to 1,251 s each on 8 vCPUs (AMD EPYC).", "single points in four functionals, with PBE0's charges and bond orders, in the DFT code, 3 runs (17 to 19 atoms): 459 to 936 s each on 8 vCPUs (AMD EPYC).", "PBE0-D3(BJ) relaxations and vibrations, in the DFT code (2 atoms): 6 s on 4 vCPUs (AMD EPYC).", "single points in four functionals, with PBE0's charges and bond orders, in the DFT code (2 atoms): 9 s on 4 vCPUs (AMD EPYC).", "CCSD(T) in a triple-zeta basis, and MP2 in a quadruple-zeta one, in the DFT code (19 atoms): 915 s on 32 vCPUs (Intel Xeon).", "CCSD(T) in a triple-zeta basis, and MP2 in a quadruple-zeta one, in the DFT code (17 atoms): 126 s on one H200.", "CCSD(T) in a triple-zeta basis, and MP2 in a quadruple-zeta one, in the DFT code (2 atoms): 3 s on 4 vCPUs (AMD EPYC).", "PBE0-D3(BJ) single points of the two unrelaxed fragments, in the DFT code (17 atoms): 23 s on 8 vCPUs (AMD EPYC)."]}